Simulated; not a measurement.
{"formula": "Li2TaNbO6", "space_group": "R3", "property": "band gap's change with temperature", "method": {"name": "the non-adiabatic theory of Allen, Heine and Cardona, with r²SCAN's electrons and harmonic phonons from displaced atoms in a supercell, and a learned potential's thermal expansion", "program": "VASP 6.6.1, with our DFT code for the Born charges, the electronic permittivity and the expansion's effect on the gap; UPET 0.3.1 for the learned potentials; phonopy 4.13.0 to test the phonons; and our own scripts for the force constants, the longest polar waves, Fröhlich's estimate and the expansion", "known_error": "In our tests on tetrahedral group IV, III–V and II–VI semiconductors, 12 slopes near 300 K were typically 12% off measurement, mostly too gentle, and 15 zero-point shifts 40% off (most against the values in Miglio et al., arXiv:2011.12765), mostly too large in size, but other crystals may err far more: in LiH the method missed nearly all of the gap's measured fall from 0 to 300 K."}, "notes": ["Each shift, and each change of the cell, is from the static crystal, whose atoms are at rest. A band edge's shift is positive upward in energy. The edges' wave vectors are the ground state's, and a real or warm crystal may order its valleys otherwise. Excitons, spin–orbit coupling and the phonons' anharmonicity are left out.", "The thermal expansion is by the quasi-harmonic approximation to first order, in the learned potential PET-OMAD, on a structure that the potential relaxed and DFT didn't. Its strains are put on the cell that is given, and DFT gives their effect on the gap.", "Such potentials' expansions are typically 10 to 20% off measurement, and sometimes far more, and they often err on which axis expands more.", "The phonons were calculated in one supercell, of 80 atoms and with one wave vector for its electrons, and interpolated to a mesh of 14×14×14, with a correction for longer polar waves.", "A broadening of the levels by 20 meV leaves the polar phonons' part of the slope unsure by about 20%, and usually too steep.", "The interpolation has the atoms' dipoles but not their quadrupoles, which overstates the piezoelectric coupling to sound, and can steepen the gap's fall by a few hundredths of a meV/K.", "With Ta, spin–orbit coupling can change an edge and its shift.", "Fröhlich's binding, αħω, is what the field of the polar phonons alone would give a carrier at its band edge, and is only for comparison. Its mass is the square of the mean of √m over directions and over the edge's bands, a polar phonon's energy from the edge.", "A band edge's k is in the reciprocal vectors of the cell that is given.", "The gap at 300 K is the ground state's gap without spin–orbit coupling plus the shift, so it has that gap's error.", "The remaining notes are on the crystal's structure and ground state.", "In a wide-gap oxide of Ti, V, Nb, Ta, Mo or W, the gap in r²SCAN is typically 0 to 15% below the measured edge of absorption, by our tests."], "caution": "Some of these results are doubtful; see the notes after them.", "structure": {"cell": {"a": 5.136, "c": 13.84}, "sites": [["Li", "3a", 0, 0, 0], ["Li", "3a", 0, 0, 0.4965], ["Ta", "3a", 0, 0, 0.7152], ["Nb", "3a", 0, 0, 0.2159], ["O", "9b", 0.0456, 0.3437, 0.7814], ["O", "9b", 0.0466, 0.7029, 0.2817]], "relaxed_in": "r²SCAN", "starting_structure": "an ordered model of a disordered alloy, made by putting other elements into a structure from the Materials Project or the Crystallography Open Database and relaxing it with the learned potential PET-OMat"}, "values": {"slope_at_300_K_meV_per_K": -1.03, "zero_point_shift_meV": -684, "shift_at_300_K_meV": -858, "change_from_0_to_300_K_meV": -174, "band_gap_at_300_K_in_r²SCAN_eV": 3.21, "by_vibrations_at_a_fixed_lattice": {"slope_at_300_K_meV_per_K": -0.94, "zero_point_shift_meV": -659, "shift_at_300_K_meV": -819}, "by_thermal_expansion": {"slope_at_300_K_meV_per_K": -0.09, "zero_point_shift_meV": -25, "shift_at_300_K_meV": -39}, "valence_edge_at_a_fixed_lattice": {"at": "a point near k = (0, 0, 0.5)", "slope_at_300_K_meV_per_K": 0.48, "zero_point_shift_meV": 314, "shift_at_300_K_meV": 396}, "conduction_edge_at_a_fixed_lattice": {"at": "a point near k = (0.12, −0.08, 0.19)", "slope_at_300_K_meV_per_K": -0.46, "zero_point_shift_meV": -345, "shift_at_300_K_meV": -423}, "frohlich_coupling": {"hole": 3.6, "electron": 3.9}, "frohlich_binding_meV": {"hole": 304, "electron": 327}, "frohlich_mass_m_e": {"hole": 2.4, "electron": 2.7}, "mean_electronic_permittivity": 4.8, "mean_static_permittivity": 35.7, "mean_polar_phonon_meV": 84, "mean_phonon_meV": 47, "rms_displacement_along_one_axis_pm": {"Li": {"0 K": 8.8, "300 K": 11.7}, "O": {"0 K": 5.5, "300 K": 7.7}, "Nb": {"0 K": 3.2, "300 K": 5.8}, "Ta": {"0 K": 2.7, "300 K": 5.6}}, "volume_change_in_a_learned_potential_percent": {"0 K": 1.18, "300 K": 1.79}, "axes_change_at_300_K_in_a_learned_potential_percent": {"a": 0.97, "c": -0.16}}, "ground_state": {"method": "r²SCAN", "program": "our DFT code", "energy_above_hull_meV_per_atom": 2, "band_gap_eV": 4.07, "band_gap_with_spin_orbit_eV": 4.0, "magnetic_order": "none"}, "notes_on_the_results": {"notes": ["A second learned potential, PET-MAD, gives its own expansion, likewise of a structure that it relaxed, which moves the gap by −23 meV at 0 K and −36 meV at 300 K, with a slope of −0.083 meV/K.", "Halving that mesh moves the shifts at 0 and 300 K by 8 and 2 meV, and the slope by 0.04 meV/K.", "Another valley lies close to the conduction edge, and may shift differently.", "The conduction edge's shift was taken 0.09 Å⁻¹ from it, at the nearest point that the sums' meshes hold, which makes it less sure.", "In VASP's runs for the vibrations, the gap between the wave vectors of the ground state's edges is 4.02 eV before any shift."]}, "run_times": {"this_property": ["Our DFT code, r²SCAN single point, 8 runs (10 atoms): from 6 s (98 k-points) to 12 s (432 k-points) on 4 vCPUs (AMD EPYC), summing to 80 s.", "Our DFT code, r²SCAN DFPT permittivity and Born charges with their ground state (10 atoms, 98 k-points, 98-point k-mesh for the density and further k-points of its own for the field's response): 8 s on 16 vCPUs (AMD EPYC).", "The learned potential PET-OMAD, relaxation, and quasi-harmonic phonons in supercells (10-atom unit cell): 57 s on 4 vCPUs (AMD EPYC).", "Our DFT code, r²SCAN single point with band energies, 13 runs (10 atoms, 98 k-points): from 4 s (bands at 1 k-point) to 7 s (bands at 53 k-points) on 4 vCPUs (AMD EPYC), summing to 78 s.", "The learned potential PET-MAD, relaxation, and quasi-harmonic phonons in supercells (10-atom unit cell): 72 s on 4 vCPUs (AMD EPYC)."]}}